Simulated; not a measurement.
{"material": "SnS on PbBi₂Te₄", "family": "stacked monolayers of unlike semiconductors", "design": {"first": "PbBi2Te4", "second": "SnS"}, "what": "The band offsets of one monolayer on another. The barrier for an electron is the second sheet's conduction edge less the first's, and for a hole the first's valence edge less the second's. Where a sheet's two faces are of different elements, the one named last faces the other sheet. A polar sheet's free structure may be given either way up. No sheet's stability was tested. Structures are Cartesian, in Å.", "method": "The programs are VASP 6.6.1 (our patched build r9) and our DFT code, both without spin polarisation. Each free sheet is relaxed in r²SCAN+rVV10 in VASP, within its structure type, after a rough relaxation in PBEsol. Its band edges against the vacuum are from HSE06 in VASP, plus a shift by spin–orbit coupling. Its r²SCAN edges, which are given for comparison, are also VASP's, without the coupling. For PbBi₂Te₄, the spin–orbit shift is the difference between HSE06's bands with and without the coupling, in our DFT code. That sheet's bands are then interpolated onto a finer k-mesh, with the help of r²SCAN's bands with the coupling, also from our DFT code. For SnS, the spin–orbit shift is from r²SCAN in VASP. A slightly strained common cell gives the spacing, the binding and the dipole that joining makes, which is added to the offsets. The stack is relaxed in r²SCAN+rVV10 in VASP, with no dipole correction, and then in our DFT code, with a dipole correction, to forces of 0.03 eV/Å. Its binding and dipole are from single points in r²SCAN+rVV10 in our DFT code, with a dipole correction and without spin–orbit coupling. The common cell stands for a twisted or incommensurate stack, on which the spacing and binding depend. The sheets' mixing of states and screening of each other are left out, as are excitons, and an alloy is one ordered cell. The check against measurements used only VASP, with spin–orbit shifts from r²SCAN, so the steps in our DFT code are untested against measurement.", "check_against_measurements": {"summary": "No barrier for electrons was scored against a measurement in this family. Five between dichalcogenides of Mo, W or Pt were missed by 0.07 eV on average (Baranowski 2017, Li 2021, Catanzaro 2023, Zhao 2024, Zhang 2025). The one that was found for another sheet, from MoS₂ into BN, is converted from two measurements for holes that disagree (Xing 2020, Huberich 2026), and the calculation is 1.3 eV under their mean. The barrier for holes failed its check, mostly through doubtful measurements that it missed by up to 2.8 eV, as from WSe₂ into SnS₂ (Zribi 2019). It was 0.4 to 0.5 eV too small into BN from three dichalcogenides (Ulstrup 2019, Sushko 2020, Magorrian 2022), and 0.4 too large from MoSe₂ into PbI₂ (Xiao 2020). From WS₂ into GaS it is 0.97 eV, against 0.58 for stoichiometric GaS and 0.92 for a sulphur-poor film (Lu 2021). The least change below is a guess from those misses. No binding energy was checked.", "properties": {"barrier for electrons": {"bar": "unchecked", "least_change_taken_as_resolved": "0.6 eV"}}, "failed": {"barrier for holes": "an error in a change of 1.12 eV, against a bar of 0.35 and 1.07 for predicting no change, mostly through three doubtful measurements among nine"}}, "caution": "Some of these results are doubtful; see the notes after them.", "first": {"name": "PbBi2Te4", "formula": "PbBi2Te4", "structure_type": "seven planes, like GeBi₂Te₄", "edges_against_the_facing_vacuum_eV": {"r2SCAN": {"valence": -5.625, "conduction": -4.274}, "HSE06": {"valence": -5.757, "conduction": -4.276}, "HSE06_with_spin_orbit_shift": {"valence": -5.534, "conduction": -5.085}}, "edges_in_this_cell's_zone": ["0.12 Å⁻¹ from Γ", "Γ"], "gap_eV": 0.449, "least_direct_gap_eV": 0.602, "vacuum_rise_from_far_to_facing_side_eV": 0.0, "before_relaxing": {"symbols": ["Bi", "Te", "Te", "Pb", "Te", "Bi", "Te"], "cell": [[4.467684, -0.0, 0.0], [-2.233842, 3.869128, 0.0], [0.0, 0.0, 25.323528]], "positions": [[0.0, -0.0, 16.65275], [0.0, 2.579418, 14.619537], [2.233842, 1.289709, 18.323528], [2.233842, 1.289709, 12.661764], [0.0, 0.0, 10.703991], [0.0, 2.579418, 8.670778], [2.233842, 1.289709, 7.0]]}, "relaxed": {"symbols": ["Bi", "Te", "Te", "Pb", "Te", "Bi", "Te"], "cell": [[4.429005, 0.0, 0.0], [-2.214503, 3.835631, 0.0], [0.0, 0.0, 25.330709]], "positions": [[2.214503, 3.835631, 16.651741], [0.0, 2.557087, 14.618971], [2.214503, 1.278544, 18.330709], [2.214503, 1.278544, 12.665354], [4.429005, 0.0, 10.711737], [0.0, 2.557087, 8.678968], [2.214503, 1.278544, 7.0]]}}, "second": {"name": "SnS", "formula": "SnS", "structure_type": "puckered, like black phosphorus", "edges_against_the_facing_vacuum_eV": {"r2SCAN": {"valence": -4.925, "conduction": -3.03}, "HSE06": {"valence": -5.128, "conduction": -2.912}, "HSE06_with_spin_orbit_shift": {"valence": -5.123, "conduction": -2.997}}, "edges_in_this_cell's_zone": ["0.56 Å⁻¹ from Γ", "0.66 Å⁻¹ from Γ"], "gap_eV": 2.126, "least_direct_gap_eV": 2.324, "vacuum_rise_from_far_to_facing_side_eV": -0.0, "before_relaxing": {"symbols": ["Sn", "S", "Sn", "S"], "cell": [[4.026, 0.0, 0.0], [0.0, 4.4408, 0.0], [0.0, 0.0, 16.5864]], "positions": [[0.0, 0.177632, 9.5864], [2.013, 2.042768, 9.5864], [2.013, 2.398032, 7.0], [0.0, -0.177632, 7.0]]}, "relaxed": {"symbols": ["Sn", "S", "Sn", "S"], "cell": [[3.966142, 0.0, 0.0], [0.0, 4.347258, 0.0], [0.0, 0.0, 16.953471]], "positions": [[0.0, 0.215361, 9.953471], [1.983071, 1.958268, 9.53263], [1.983071, 2.38899, 7.0], [0.0, 4.131897, 7.420841]]}}, "alignment": "type II, with electrons in PbBi₂Te₄ and holes in SnS, 0.14 eV apart", "barriers_from_first_into_second_eV": {"electron": 1.989, "hole": -0.312}, "stack": {"principal_strains": [[0.0129, -0.0052], [0.0053, -0.0125]], "spacing_A": 3.285, "rigid_binding_meV_per_A2": 17.88, "rise_of_second_sheet_by_the_dipole_eV": -0.099, "before_relaxing": {"symbols": ["Bi", "Te", "Te", "Pb", "Te", "Bi", "Te", "Bi", "Te", "Te", "Pb", "Te", "Bi", "Te", "Bi", "Te", "Te", "Pb", "Te", "Bi", "Te", "Bi", "Te", "Te", "Pb", "Te", "Bi", "Te", "Bi", "Te", "Te", "Pb", "Te", "Bi", "Te", "Bi", "Te", "Te", "Pb", "Te", "Bi", "Te", "Bi", "Te", "Te", "Pb", "Te", "Bi", "Te", "Bi", "Te", "Te", "Pb", "Te", "Bi", "Te", "Bi", "Te", "Te", "Pb", "Te", "Bi", "Te", "Bi", "Te", "Te", "Pb", "Te", "Bi", "Te", "Bi", "Te", "Te", "Pb", "Te", "Bi", "Te", "Bi", "Te", "Te", "Pb", "Te", "Bi", "Te", "Sn", "S", "Sn", "S", "Sn", "S", "Sn", "S", "Sn", "S", "Sn", "S", "Sn", "S", "Sn", "S", "Sn", "S", "Sn", "S", "Sn", "S", "Sn", "S", "Sn", "S", "Sn", "S", "Sn", "S", "Sn", "S", "Sn", "S", "Sn", "S", "Sn", "S", "Sn", "S", "Sn", "S", "Sn", "S", "Sn", "S", "Sn", "S"], "cell": [[11.808581, 0.0, 0.0], [3.65933, 17.395181, 0.0], [0.0, 0.0, 32.25318]], "positions": [[10.31194, 11.596787, 16.651741], [12.030597, 13.529586, 14.618971], [9.508116, 14.012784, 18.330709], [9.508116, 14.012784, 12.665354], [6.985636, 14.495984, 10.711737], [12.030597, 13.529586, 8.678968], [9.508116, 14.012784, 7.0], [6.070802, 10.147189, 16.651741], [7.789459, 12.079987, 14.618971], [5.266978, 12.563186, 18.330709], [5.266978, 12.563186, 12.665354], [2.744498, 13.046386, 10.711737], [7.789459, 12.079987, 8.678968], [5.266978, 12.563186, 7.0], [9.397107, 7.247992, 16.651741], [11.115764, 9.18079, 14.618971], [8.593283, 9.663989, 18.330709], [8.593283, 9.663989, 12.665354], [6.070803, 10.147189, 10.711737], [11.115764, 9.18079, 8.678968], [8.593283, 9.663989, 7.0], [1.829664, 8.69759, 16.651741], [3.548322, 10.630389, 14.618971], [12.834421, 11.113588, 18.330709], [12.834421, 11.113588, 12.665354], [10.311941, 11.596788, 10.711737], [3.548322, 10.630389, 8.678968], [12.834421, 11.113588, 7.0], [5.155969, 5.798393, 16.651741], [6.874627, 7.731192, 14.618971], [4.352146, 8.214391, 18.330709], [4.352146, 8.214391, 12.665354], [1.829665, 8.697591, 10.711737], [6.874627, 7.731192, 8.678968], [4.352146, 8.214391, 7.0], [8.482274, 2.899197, 16.651741], [10.200932, 4.831995, 14.618971], [7.678451, 5.315194, 18.330709], [7.678451, 5.315194, 12.665354], [5.15597, 5.798394, 10.711737], [10.200932, 4.831995, 8.678968], [7.678451, 5.315194, 7.0], [0.914832, 4.348795, 16.651741], [2.633489, 6.281593, 14.618971], [11.919588, 6.764792, 18.330709], [11.919588, 6.764792, 12.665354], [9.397108, 7.247992, 10.711737], [2.633489, 6.281593, 8.678968], [11.919588, 6.764792, 7.0], [4.241137, 1.449598, 16.651741], [5.959794, 3.382397, 14.618971], [3.437313, 3.865595, 18.330709], [3.437313, 3.865595, 12.665354], [0.914833, 4.348795, 10.711737], [5.959794, 3.382397, 8.678968], [3.437313, 3.865595, 7.0], [11.226772, 15.945583, 16.651741], [9.286099, 0.4832, 14.618971], [6.763618, 0.966398, 18.330709], [6.763618, 0.966398, 12.665354], [4.241138, 1.449598, 10.711737], [9.286099, 0.4832, 8.678968], [6.763618, 0.966398, 7.0], [-1e-06, -0.0, 16.651741], [1.718656, 1.932798, 14.618971], [11.004756, 2.415997, 18.330709], [11.004756, 2.415997, 12.665354], [8.482275, 2.899197, 10.711737], [1.718656, 1.932798, 8.678968], [11.004756, 2.415997, 7.0], [6.985635, 14.495984, 16.651741], [8.704292, 16.428783, 14.618971], [6.181811, 16.911981, 18.330709], [6.181811, 16.911981, 12.665354], [-0.0, 0.0, 10.711737], [8.704292, 16.428783, 8.678968], [6.181811, 16.911981, 7.0], [2.744497, 13.046386, 16.651741], [4.463154, 14.979184, 14.618971], [13.749254, 15.462383, 18.330709], [13.749254, 15.462383, 12.665354], [11.226773, 15.945583, 10.711737], [4.463154, 14.979184, 8.678968], [13.749254, 15.462383, 7.0], [11.914362, 13.000949, 22.299709], [9.974015, 11.257425, 22.72055], [9.980873, 10.826551, 25.25318], [11.97672, 9.083028, 24.832339], [11.983578, 8.652154, 22.299709], [10.043231, 6.90863, 22.72055], [10.050089, 6.477756, 25.25318], [12.045936, 4.734232, 24.832339], [12.052794, 4.303358, 22.299709], [10.112447, 2.559835, 22.72055], [10.119305, 2.128961, 25.25318], [12.115152, 0.385437, 24.832339], [7.978169, 13.000949, 22.299709], [6.037822, 11.257425, 22.72055], [6.04468, 10.826551, 25.25318], [8.040527, 9.083028, 24.832339], [8.047384, 8.652154, 22.299709], [6.107038, 6.90863, 22.72055], [6.113896, 6.477756, 25.25318], [8.109742, 4.734232, 24.832339], [8.1166, 4.303358, 22.299709], [6.176253, 2.559835, 22.72055], [6.183111, 2.128961, 25.25318], [8.178958, 0.385437, 24.832339], [11.845146, 17.349744, 22.299709], [9.9048, 15.606221, 22.72055], [9.911657, 15.175347, 25.25318], [11.907504, 13.431823, 24.832339], [4.041975, 13.000949, 22.299709], [13.910209, 11.257425, 22.72055], [13.917067, 10.826551, 25.25318], [4.104333, 9.083028, 24.832339], [4.111191, 8.652154, 22.299709], [2.170844, 6.90863, 22.72055], [2.177702, 6.477756, 25.25318], [4.173549, 4.734232, 24.832339], [4.180407, 4.303358, 22.299709], [2.24006, 2.559835, 22.72055], [2.246918, 2.128961, 25.25318], [4.242765, 0.385437, 24.832339], [7.908953, 17.349744, 22.299709], [5.968606, 15.606221, 22.72055], [5.975464, 15.175347, 25.25318], [7.971311, 13.431823, 24.832339], [3.972759, 17.349744, 22.299709], [13.840993, 15.606221, 22.72055], [13.847851, 15.175347, 25.25318], [4.035117, 13.431823, 24.832339]]}, "relaxed": {"symbols": ["Bi", "Te", "Te", "Pb", "Te", "Bi", "Te", "Bi", "Te", "Te", "Pb", "Te", "Bi", "Te", "Bi", "Te", "Te", "Pb", "Te", "Bi", "Te", "Bi", "Te", "Te", "Pb", "Te", "Bi", "Te", "Bi", "Te", "Te", "Pb", "Te", "Bi", "Te", "Bi", "Te", "Te", "Pb", "Te", "Bi", "Te", "Bi", "Te", "Te", "Pb", "Te", "Bi", "Te", "Bi", "Te", "Te", "Pb", "Te", "Bi", "Te", "Bi", "Te", "Te", "Pb", "Te", "Bi", "Te", "Bi", "Te", "Te", "Pb", "Te", "Bi", "Te", "Bi", "Te", "Te", "Pb", "Te", "Bi", "Te", "Bi", "Te", "Te", "Pb", "Te", "Bi", "Te", "Sn", "S", "Sn", "S", "Sn", "S", "Sn", "S", "Sn", "S", "Sn", "S", "Sn", "S", "Sn", "S", "Sn", "S", "Sn", "S", "Sn", "S", "Sn", "S", "Sn", "S", "Sn", "S", "Sn", "S", "Sn", "S", "Sn", "S", "Sn", "S", "Sn", "S", "Sn", "S", "Sn", "S", "Sn", "S", "Sn", "S", "Sn", "S"], "cell": [[11.808581, 0.0, 0.0], [3.65933, 17.395181, 0.0], [0.0, 0.0, 31.681382]], "positions": [[10.351502, 11.663468, 16.67536], [12.067084, 13.57808, 14.658397], [9.547349, 14.084988, 18.376511], [9.528693, 14.022382, 12.698888], [6.994985, 14.479173, 10.763233], [12.031297, 13.49835, 8.726715], [9.509237, 13.963315, 7.063106], [6.112398, 10.193685, 16.660641], [7.808089, 12.104555, 14.662203], [5.309338, 12.599692, 18.354819], [5.270323, 12.565087, 12.711696], [2.752514, 13.042137, 10.765018], [7.787936, 12.045227, 8.730726], [5.266103, 12.518011, 7.067741], [9.409873, 7.313887, 16.676524], [11.130591, 9.211872, 14.657202], [8.644911, 9.766778, 18.348081], [8.601735, 9.670666, 12.690211], [6.072663, 10.134399, 10.761003], [11.108115, 9.146203, 8.722671], [8.58579, 9.619135, 7.05922], [13.635587, 8.724007, 16.693747], [3.560028, 10.651155, 14.675063], [12.84928, 11.156324, 18.384377], [12.848729, 11.127852, 12.711001], [10.321738, 11.584097, 10.760645], [3.543283, 10.597772, 8.73141], [12.832807, 11.067442, 7.062765], [5.155316, 5.83695, 16.628099], [6.883766, 7.74834, 14.64369], [4.379786, 8.23349, 18.324077], [4.343703, 8.21697, 12.705481], [1.824289, 8.688713, 10.760032], [6.863911, 7.695609, 8.723733], [4.340063, 8.174543, 7.060439], [8.469152, 2.95777, 16.703472], [10.174055, 4.858306, 14.655834], [7.65155, 5.416621, 18.342427], [7.668322, 5.314626, 12.690235], [5.143924, 5.787456, 10.748206], [10.191007, 4.797658, 8.71835], [7.664742, 5.270432, 7.054064], [12.69534, 4.370049, 16.663908], [2.611382, 6.301552, 14.636985], [11.923799, 6.799507, 18.366768], [11.909871, 6.768728, 12.698847], [9.386588, 7.23699, 10.749029], [2.623009, 6.247429, 8.724623], [11.906992, 6.721691, 7.05538], [4.234817, 1.483995, 16.6617], [5.961484, 3.385244, 14.637514], [3.416641, 3.908592, 18.313996], [3.425901, 3.86497, 12.702813], [0.906679, 4.340972, 10.748626], [5.95047, 3.347579, 8.723326], [3.426501, 3.823993, 7.055472], [11.239787, 16.006082, 16.703848], [9.281508, 0.526588, 14.656507], [6.728617, 1.036111, 18.376253], [6.766279, 0.968399, 12.697468], [4.236428, 1.434255, 10.750254], [9.284369, 0.4524, 8.722517], [6.758473, 0.917289, 7.058168], [15.453322, 17.426615, 16.681477], [1.700506, 1.948956, 14.637457], [11.005097, 2.466078, 18.370951], [10.995464, 2.423382, 12.705697], [8.47261, 2.886772, 10.743606], [1.715057, 1.90042, 8.726116], [10.99767, 2.371519, 7.054711], [7.020726, 14.538108, 16.686637], [8.717036, 16.440919, 14.654633], [6.172848, 16.969527, 18.346295], [6.182718, 16.911084, 12.708451], [3.664609, 17.392421, 10.753482], [8.703785, 16.394454, 8.730414], [6.181982, 16.864905, 7.06247], [14.565353, 13.083449, 16.708675], [4.476323, 14.996039, 14.673097], [13.760676, 15.521292, 18.389407], [13.763557, 15.479957, 12.716013], [11.236502, 15.930882, 10.754524], [4.464915, 14.948719, 8.733339], [13.753136, 15.415119, 7.06224], [11.922834, 12.988832, 21.571561], [9.942835, 11.241504, 21.953386], [9.989277, 10.851563, 24.518858], [11.942773, 9.083118, 24.135836], [11.98192, 8.639366, 21.586173], [10.01026, 6.890839, 22.006451], [10.080747, 6.47776, 24.55989], [12.027313, 4.708706, 24.13416], [12.076629, 4.273334, 21.587883], [10.118885, 2.518949, 22.072992], [10.162282, 2.087769, 24.604744], [0.310705, 0.34624, 24.135679], [7.944441, 12.979265, 21.583192], [5.985449, 11.242438, 22.041596], [6.048989, 10.862648, 24.602688], [8.01828, 9.08668, 24.240399], [8.013768, 8.633518, 21.705852], [6.057948, 6.878186, 22.075496], [6.11922, 6.469907, 24.626373], [8.09887, 4.717269, 24.265397], [8.16097, 4.282636, 21.727562], [6.177817, 2.526195, 22.031845], [6.204134, 2.097199, 24.571423], [8.176327, 0.360417, 24.166702], [11.907351, 17.329125, 21.622025], [9.91289, 15.588694, 21.969706], [9.925366, 15.175427, 24.52004], [11.88536, 13.428291, 24.120843], [4.010869, 13.027673, 21.678448], [13.886666, 11.234919, 22.056964], [13.885015, 10.836224, 24.608668], [4.070202, 9.089261, 24.3259], [4.104822, 8.705124, 21.766656], [2.151704, 6.888107, 22.001777], [2.160604, 6.474266, 24.556398], [4.143536, 4.713988, 24.269485], [4.233688, 4.344379, 21.708931], [2.247339, 2.542323, 21.976042], [2.265876, 2.117814, 24.523351], [4.234586, 0.362792, 24.133458], [7.949327, 17.356734, 21.581358], [5.963738, 15.592866, 21.986384], [6.0019, 15.196435, 24.540092], [7.961802, 13.429943, 24.12164], [3.983088, 17.327678, 21.589245], [13.847571, 15.567402, 22.089768], [13.850112, 15.157984, 24.625063], [4.024632, 13.424278, 24.228186]]}}, "notes_on_the_results": {"warnings": ["Whatever its alignment is said to be, the junction has next to no gap, by HSE06's or r²SCAN's edges or at the k-points of the strained stack. Electrons can then cross between the sheets, which the stack's coarse k-mesh counts badly, so the dipole, the barriers and the type of alignment are unreliable."]}, "run_times": ["HSE06 bands of a free sheet in our DFT code, on 12×12 k-points (7 atoms): 84 s on 16 vCPUs (Intel Xeon).", "HSE06 bands of a free sheet with spin–orbit coupling in our DFT code, on 12×12 k-points (7 atoms): 1,118 s on 16 vCPUs (Intel Xeon).", "r²SCAN bands of a free sheet with spin–orbit coupling in our DFT code, on 24×24 k-points (7 atoms): 52 s on 16 vCPUs (Intel Xeon).", "relaxation in r²SCAN+rVV10, in our DFT code (132 atoms): 86 s on 32 vCPUs (AMD EPYC).", "single point in r²SCAN+rVV10, in our DFT code (132 atoms): 89 s on 32 vCPUs (Intel Xeon).", "single point in r²SCAN+rVV10, in our DFT code, 2 runs (48 to 84 atoms): 26 to 246 s each on 16 vCPUs (AMD EPYC, Intel Xeon)."]}